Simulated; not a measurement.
{"formula": "RbCd(CO3)F", "space_group": "P-6m2", "property": "Seebeck coefficient against doping and temperature", "of": {"carriers": "electrons"}, "method": {"name": "Boltzmann equation at a constant relaxation time, on HSE06's bands with spin–orbit coupling, as our own script fitted them to its levels and r²SCAN's", "program": "The DFT code and BoltzTraP2 26.3.1", "known_error": "In our only tests with gaps over 1 eV in r²SCAN, on three oxides and TiCoSb, whose gaps reach 2.2 eV, it fell short of all 14 measured coefficients, typically by a third."}, "notes": ["BoltzTraP2 interpolated the bands from 98 k-points that symmetry leaves distinct, and misses further points near the edges by about 1 meV.", "Each mass is that of one parabolic band with as many electrons and the same conductivity or Seebeck coefficient.", "The values without an axis are for grains of all orientations side by side.", "While one sign of carrier conducts, the coefficient depends on how the relaxation time changes with energy, and not on its length. The second set of values has scattering in proportion to the density of states, which in doped crystals missed measurements by more, nearly always falling short, and sometimes had the wrong sign.", "The highest power factor is sought among the dopings of 10¹⁷ to 10²¹ per cm³ that give the coefficient the carriers' own sign, and leave the Fermi level within 0.5 eV of the gap.", "Doping only moves the Fermi level in the static crystal's bands, which is crude at 10²¹ per cm³. Phonon drag and polarons are left out, and whether the crystal can be so doped or so heated isn't calculated.", "The remaining notes are on the crystal's structure and ground state.", "The gap of an oxide of Zn, Cd, In or tetravalent Sn in r²SCAN is often half the real one."], "caution": "Some of these results are doubtful; see the notes after them.", "values": {"net_doping_per_cm3": [1e+18, 1e+19, 1e+20, 1e+21], "seebeck_coefficient_microvolt_per_K": {"300 K": [-387, -198, -60, null], "600 K": [-477, -282, -112, null], "900 K": [-530, -333, -152, null]}, "seebeck_coefficient_with_scattering_by_density_of_states_microvolt_per_K": {"300 K": [-338, -156, -39, null], "600 K": [-429, -236, -79, null], "900 K": [-482, -286, -112, null]}, "seebeck_coefficient_by_axis_microvolt_per_K": {"a": {"300 K": [-387, -197, -60, null], "600 K": [-476, -281, -111, null], "900 K": [-529, -333, -151, null]}, "c": {"300 K": [-388, -198, -61, null], "600 K": [-478, -283, -113, null], "900 K": [-531, -335, -153, null]}}, "conductivity_over_relaxation_time_1e18_per_ohm_m_s": {"300 K": [0.064, 0.64, 6.2, null], "600 K": [0.063, 0.63, 6.1, null], "900 K": [0.062, 0.62, 6.0, null]}, "conductivity_over_relaxation_time_by_axis_1e18_per_ohm_m_s": {"a": {"300 K": [0.068, 0.68, 6.6, null], "600 K": [0.067, 0.67, 6.5, null], "900 K": [0.066, 0.65, 6.4, null]}, "c": {"300 K": [0.055, 0.55, 5.4, null], "600 K": [0.055, 0.54, 5.3, null], "900 K": [0.054, 0.54, 5.3, null]}}, "fermi_level_above_the_conduction_band_bottom_eV": {"300 K": [-0.05, 0.02, 0.17, null], "600 K": [-0.16, -0.03, 0.16, null], "900 K": [-0.28, -0.1, 0.14, null]}, "conductivity_mass_in_electron_masses": {"300 K": [0.44, 0.44, 0.46, null], "600 K": [0.45, 0.45, 0.46, null], "900 K": [0.46, 0.46, 0.47, null]}, "seebeck_mass_in_electron_masses": {"300 K": [0.44, 0.44, 0.44, null], "600 K": [0.44, 0.44, 0.44, null], "900 K": [0.44, 0.44, 0.45, null]}, "highest_power_factor_over_relaxation_time_1e10_W_per_m_K2_s": {"300 K": 2.8, "600 K": 7.7, "900 K": 14}, "doping_at_that_power_factor_per_cm3": {"300 K": 3e+19, "600 K": 7e+19, "900 K": 1e+20}, "seebeck_coefficient_at_that_power_factor_microvolt_per_K": {"300 K": -130, "600 K": -131, "900 K": -134}, "gap_of_these_bands_eV": 3.58}, "structure": {"cell": {"a": 5.086, "c": 4.561}, "sites": [["Rb", "1a", 0, 0, 0], ["Cd", "1d", "1/3", "2/3", 0.5], ["C", "1f", "2/3", "1/3", 0.5], ["O", "3k", 0.8122, 0.1878, 0.5], ["F", "1c", "1/3", "2/3", 0]], "relaxed_in": "r²SCAN", "starting_structure": "a calculated one from the Materials Cloud three-dimensional crystals database, as copied in the data set Massive Atomic Diversity"}, "ground_state": {"method": "r²SCAN", "program": "dft", "energy_above_hull_meV_per_atom": 43, "magnetic_order": "none"}, "notes_on_the_results": {"notes": ["The bands are r²SCAN's, corrected by a fit to HSE06's own levels at 59 k-points. Near the edges the fit misses a point that is left out of it by about 1 meV, on average.", "The bands have a gap of 3.58 eV, against a gap of 2.43 eV in r²SCAN with spin–orbit coupling.", "Within 0.3 eV of their bottom, the conduction bands have minima at Γ (one valley).", "A null Seebeck coefficient at one doping is where the Fermi level would lie over 0.5 eV beyond the gap, which wasn't calculated.", "The remaining notes are on the crystal's structure and ground state.", "The crystal lies 43 meV per atom above another structure of this formula, a measured one (COD 4003214) in space group P-6c2."]}, "run_times": {"this_property": ["r²SCAN+SOC single point with band energies, 2 runs (7 atoms, 5×5×5 k-mesh): 11 s (bands at 67 k-points) and 12 s (bands at 50 k-points) on 16 vCPUs (Intel Xeon).", "r²SCAN+SOC single point with band energies, 2 runs (7 atoms, 5×5×5 k-mesh): 18 s (bands at 13 k-points) and 22 s (bands at 12 k-points) on 4 vCPUs (Intel Xeon).", "Gaussian-process model of a hybrid's correction to the bands, 3 runs: 1 s each on 4 vCPUs (AMD EPYC), summing to 3 s.", "HSE06+SOC single point with band energies, 2 runs (7 atoms, 4×4×4 k-mesh, light settings): 48 s (bands at 20 k-points) and 2.3 min (bands at 27 k-points) on 16 vCPUs.", "BoltzTraP2, band interpolation and Boltzmann transport (7 atoms, 6 bands, 98 irreducible k-points): 6 s on 4 vCPUs (AMD EPYC).", "BoltzTraP2, band interpolation and search for valleys (7 atoms, 6 bands, 98 irreducible k-points): 3 s on 4 vCPUs (AMD EPYC).", "Together these used 59 vCPU-minutes."]}}